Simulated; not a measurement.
{"property": "capture of carriers at a defect's level", "host": "α-Al₂O₃", "formula": "Al2O3", "space_group": "R-3c", "defect": "Ga on a site of Al next to Si on a site of Al", "symbol": "Ga_Al–Si_Al", "level": "(+1/0)", "series": ["Capture at the levels of Ga_Al–Si_Al in α-Al₂O₃", "Capture at the (+1/0) level of Ga_Al in α-Al₂O₃, alone and with a neighbouring defect", "Capture at the (+1/0) level of Si_Al in α-Al₂O₃, alone and with a neighbouring defect"], "method": "Every value is calculated by DFT, and not measured, in our plane-wave PAW DFT code. Each is under its method's name: the screened hybrid HSE06; DD-r²SCAN, which is r²SCAN with a share of 1/ε∞ = 0.322 of unscreened exact exchange; the middle-range hybrid HISS; or plain r²SCAN, whose gap is too narrow. The cell has 190 sites, on r²SCAN's lattice, with one mean-value k-point and smooth cutoffs centred on 510 eV (HSE06 and HISS) and 540 eV (DD-r²SCAN and r²SCAN). Each charge's start came from a search of many sites, shapes and spins in r²SCAN and HSE06, on an earlier build. HSE06 relaxed those starts. To find two states that a downhill path joins, one charge's structure is then given the other charge and relaxed. Each method relaxed both states at those spins, and followed each along the line through the minima, with closed shells kept unpolarised. Lower electronic states were searched for at both minima's structures, and not at the other points. The points take a looser SCF tolerance than the default, which moved a test's energy by under 0.2 meV. Where the carrier leaves its orbital on the defect, the difference of the two curves is extended as a straight line. Levels have Kumagai and Oba's correction (Phys. Rev. B 89, 195205), and count from that method's own band edges. The ions beyond the cell are added, as a second vibration that a point charge displaces, to the relaxation energies, Huang–Rhys factors, light, barriers and cross-sections. Cross-sections follow Alkauskas, Yan and Van de Walle (Phys. Rev. B 90, 075202), on each method's anharmonic curves. All take HSE06's electron–phonon coupling with the bands within 26 meV of the edge, uncorrected for the cell's charge, and a point charge's Sommerfeld factor at HSE06's harmonic mean mass. That analysis is by our own code. There is no spin–orbit coupling, dispersion term, vibrational entropy or narrowing of the gap by vibrations.", "lab_check": {"result": "This kind missed most of the marks that were set before it was compared with measurements. Only its levels passed. The figures are HSE06's, mostly for Si, Ge and GaN, and no gate oxide or silicon nitride was checked.", "levels": "Passed in HSE06 and DD-r²SCAN, and missed in the other two. 55 of 57 were found, and missed by 0.13 eV on average (10% of the gap), and by up to 0.67. DD-r²SCAN's missed by 0.13, HISS's by 0.18 and r²SCAN's by 0.28. Differences within a host missed by 0.14 eV, which is 90% of their mean size, though those over 0.2 eV had the right sign in 93% of pairs. The only three in oxides (Ga₂O₃ and ZnO) were all about 0.4 eV too shallow (34 to 71% of their depth). HSE06's gaps of GaN and AlN are 8% too narrow, and the other hybrids' 5 to 16% too wide. Oxides' gaps may be further off.", "relaxation_energies": "Missed. 20 were too large by 0.17 eV on average (53% of the measured mean), as an offset and not a factor, and the other hybrids' were larger still. In GaN about 0.07 eV of that comes from how the measured ones are defined. Changes within a host were good to 28%, and those over 0.1 eV had the right sign in 96% of pairs. Ten phonon energies were 37% too low, largely as they leave out the ions beyond the cell.", "light": "Missed. All 16 energies were too low, by 0.45 eV on average (17%; DD-r²SCAN's missed by 12% and HISS's by 11%) and by up to 1.3 in ZnO, though changes over 0.2 eV within a host all had the right sign. Ten widths in GaN were within 11% on average, but their order was unreliable.", "cross_sections": "Missed badly. 30 of 44 got a value. The 16 that release under three times their relaxation energy were off by a median factor of 10, and by up to 10⁵. The other 14 were off by a median factor of about 6,000, and by up to 10¹⁰ or more, nearly all too low, as were all 7 at attractive centres.", "barriers": "Missed. The cross-sections' own had a value for only 11, which missed by 0.02 eV on average, or as much as their size. Of the 16 classical barriers on the curves, 8 were under 0.1 eV, and the rest were 0.12 to 2.3 eV. So a high barrier or a small cross-section here doesn't show that the real capture is slow."}, "known_error": "A random sample, of 69 levels of 25 defects, was repeated in HSE06 in a cell about twice as large, at one k-point. In gaps over 2 eV the levels moved by 0.3% of the gap on average, the relaxation energies by 1.5% of their mean and the barriers by 5% of theirs. In narrower gaps those were 1.3%, 7% and 27%, the last mostly in a few cases. Cross-sections typically moved under twofold, but at worst by over 10⁵ (in Ge). By the later, fuller set of those repeats, about one in nine distances between the minima, and one in seven Huang–Rhys factors, moved by 10% or more. Searching 26 crossings in all coordinates changed their barriers by about 20% of their mean, and lowered 5 by over 0.1 eV. In a small cell, VASP's HSE06 repeated 172 sums of the two relaxation energies to 0.3% of their mean in the wider gaps, and to 0.5% in the narrower. In one more it ended in another electronic state, and was 55% higher. A barrier that rests on an extended curve is rough. Searching 61 defects again, with three times the random moves, found a lower state at 7 of their 183 stable charges (4%).", "definitions": "Q is the mass-weighted distance along the straight line from the higher charge's minimum (x = 0) to the lower's (x = 1). A charge's relaxation energy is its energy at the other's structure above its own minimum. Its phonon energy is from the cell's curvature along Q about that minimum, and its Huang–Rhys factor counts the phonons in its relaxation. A barrier on the curves is the least classical energy at which the two states meet, with the carrier at its band's edge. Tunnelling or a crossing off the line can make a real activation energy far lower, and a repulsive centre's field adds to it. Marcus's is (released − λ)²/4λ, for the mean relaxation energy λ, where the two are within twofold. A capture is inverted if it releases more than the final charge's relaxation energy. Light's energies are vertical ones, between the level and that band's edge. They're given where they lie in the gap and both charges keep the carrier on the defect, and don't show that it glows. A width is at half height, for a Gaussian. It takes one vibration along the line for all those in the cell, and so is narrower than they would give wherever soft and stiff ones both take part. A cross-section is for direct capture by many phonons alone, into one final structure, and is the coefficient over √(3kT/m), with the density-of-states mass. It leaves out capture through excited or hydrogen-like states, other vibrations, Auger capture and light, so a real one can be far larger. The carrier is taken to be in its band, though many oxides trap holes by themselves. A host's atom between the sites, with an empty site beside it, has sometimes just swung aside by about 1 Å, with its bonds whole. A small v is a vacancy.", "notes_with_values_in_HSE06_unless_they_name_another_method": ["Some of these results are doubtful; see the notes after them."], "band_gap_eV": {"HSE06": 8.11, "DD-r²SCAN": 10.15, "HISS": 9.45, "r²SCAN": 7.15}, "level_above_valence_band_eV": {"HSE06": 7.23, "DD-r²SCAN": 8.52, "HISS": 8.09, "r²SCAN": 6.4}, "distance_between_the_minima_u½Å": {"HSE06": 2.7, "DD-r²SCAN": 2.82, "HISS": 2.79, "r²SCAN": 2.65}, "longest_move_of_an_atom_Å": {"HSE06": 0.25, "DD-r²SCAN": 0.26, "HISS": 0.26, "r²SCAN": 0.25}, "part_of_each_relaxation_energy_from_ions_beyond_the_cell_eV": 0.39, "states": [{"charge": 1, "net_spin_μB": 0, "structure_in_HSE06": "One Si lies on a 6-fold site of Al, with 6 O at 1.77 to 1.86 Å. One Ga lies on a 6-fold site of Al, with 6 O at 1.87 to 2.09 Å. Those two atoms are 2.71 Å apart.", "relaxation_energy_eV": {"HSE06": 2.01, "DD-r²SCAN": 2.19, "HISS": 2.19, "r²SCAN": 1.95}, "phonon_energy_meV": {"HSE06": 46, "DD-r²SCAN": 47, "HISS": 47, "r²SCAN": 46}, "Huang_Rhys_factor": {"HSE06": 38.0, "DD-r²SCAN": 42.0, "HISS": 42.0, "r²SCAN": 37.0}}, {"charge": 0, "net_spin_μB": 1, "structure_in_HSE06": "One Si lies on a 6-fold site of Al, with 6 O at 1.81 to 1.82 Å. One Ga lies 0.38 Å from a 6-fold site of Al, with 6 O at 1.96 to 2.36 Å. Those two atoms are 2.91 Å apart.", "relaxation_is_a_rough_one_from_an_extended_curve_in": "HSE06, DD-r²SCAN, HISS and r²SCAN", "relaxation_energy_eV": {"HSE06": 1.76, "DD-r²SCAN": 1.85, "HISS": 1.94, "r²SCAN": 1.6}, "phonon_energy_meV": {"HSE06": 41, "DD-r²SCAN": 42, "HISS": 42, "r²SCAN": 40}, "Huang_Rhys_factor": {"HSE06": 37.0, "DD-r²SCAN": 39.0, "HISS": 40.0, "r²SCAN": 34.0}}], "electron_capture": {"reaction": "Ga_Al–Si_Al(+1) + e⁻ → Ga_Al–Si_Al(0)", "centre": "attractive", "energy_released_eV": {"HSE06": 0.89, "DD-r²SCAN": 1.63, "HISS": 1.36, "r²SCAN": 0.75}, "barrier_rests_on_an_extended_curve_in": "HSE06, DD-r²SCAN, HISS and r²SCAN", "barrier_on_the_curves_eV": {"DD-r²SCAN": 0.01, "HISS": 0.06}, "Marcus's_barrier_eV": {"HSE06": 0.13, "DD-r²SCAN": 0.02, "HISS": 0.06, "r²SCAN": 0.15}, "absorbed_light_that_frees_the_carrier_eV": {"HSE06": 2.9, "DD-r²SCAN": 3.81, "HISS": 3.55, "r²SCAN": 2.7}, "doubts_on_the_cross_section": "A value over 1.1e-13 cm² passes what s-wave scattering allows at 300 K, so it only shows that the capture is very fast.", "direct_multiphonon_cross_section_at_300_K_cm²": {"HSE06": 6.5e-14, "DD-r²SCAN": 3e-12, "HISS": 6.6e-13, "r²SCAN": 5.1e-14}, "its_range_among_the_hybrids_in_decades": 1.7, "in_HSE06": {"coupling_eV_per_u½Å": 0.22, "coupling_taken_at": "Ga_Al–Si_Al(0)", "Sommerfeld_factor_at_300_K": 10.0, "coefficient_at_300_K_cm³_per_s": 1.2e-06, "cross_section_cm²": {"150 K": 5.2e-14, "450 K": 8.8e-14}, "its_activation_energy_near_300_K_eV": 0.02}}, "hole_capture": {"reaction": "Ga_Al–Si_Al(0) + h⁺ → Ga_Al–Si_Al(+1)", "centre": "neutral", "energy_released_eV": {"HSE06": 7.23, "DD-r²SCAN": 8.52, "HISS": 8.09, "r²SCAN": 6.4}, "barrier_on_the_curves_eV": {"HSE06": "over 2.5", "DD-r²SCAN": "over 2.5", "HISS": "over 2.5", "r²SCAN": "over 2.5"}, "Marcus's_barrier_eV": {"HSE06": "over 2.5", "DD-r²SCAN": "over 2.5", "HISS": "over 2.5", "r²SCAN": "over 2.5"}, "emitted_light_eV": {"HSE06": 5.22, "DD-r²SCAN": 6.34, "HISS": 5.89, "r²SCAN": 4.45}, "its_width_at_0_K_eV": {"HSE06": 0.77, "DD-r²SCAN": 0.79, "HISS": 0.79, "r²SCAN": 0.76}, "doubts_on_the_cross_section": "In HSE06 the capture releases over three times its relaxation energy, where one vibration gives far too little, and other routes usually take over.", "direct_multiphonon_cross_section_at_300_K_cm²": {"HSE06": "under 1e-24", "DD-r²SCAN": "under 1e-24", "HISS": "under 1e-24", "r²SCAN": "under 1e-24"}, "in_HSE06": {"coupling_eV_per_u½Å": 0.0048, "coupling_taken_at": "Ga_Al–Si_Al(0)", "Sommerfeld_factor_at_300_K": 1.0}}, "agreement_between_methods": {"the_level_lies": {"in the gap's upper half": "HSE06, DD-r²SCAN, HISS and r²SCAN"}, "the_lower_barrier_on_the_curves_is": {"the electron's": "HSE06, DD-r²SCAN, HISS and r²SCAN"}, "the_electron's_capture_is": {"not inverted": "HSE06, DD-r²SCAN, HISS and r²SCAN"}, "the_hole's_capture_is": {"inverted": "HSE06, DD-r²SCAN, HISS and r²SCAN"}, "range_of_λ_among_the_hybrids_as_percent_of_its_mean": 9}, "atoms_in_HSE06": {"orbital_that_takes_the_carrier": "By Löwdin's projections at x = 0.5 and one k-point, which can make like atoms differ, it has 42% on Ga1 (mostly s), 8% on O8 (mostly p), 8% on O9 (mostly p) and 8% on O7 (mostly p), and 6% on the half of the atoms that is furthest from the defect.", "bonds_and_near_distances_that_change_most_Å_from_+1_to_0": ["O5–Ga1 2.089 → 2.361", "O6–Ga1 2.089 → 2.361", "O4–Ga1 2.089 → 2.361", "O9–Ga1 1.869 → 1.962", "O8–Ga1 1.869 → 1.962", "O7–Ga1 1.869 → 1.962"], "columns": "atom | place at x = 0, in Å from the defect's middle | move to x = 1, in Å | moments at x = 0 and 1, in μB | Bader charges likewise", "nearest_atoms": ["Si1 | 0.00 0.00 1.36 | 0.00 0.00 -0.06 | 0.00 0.01 | 3.30 3.30", "Ga1 | 0.00 0.00 -1.36 | 0.00 0.00 -0.25 | 0.00 0.40 | 2.04 1.45", "O1 | -0.70 1.39 2.21 | 0.00 0.01 0.02 | 0.00 0.00 | -1.71 -1.71", "O2 | 1.55 -0.09 2.21 | 0.01 -0.01 0.02 | 0.00 0.00 | -1.71 -1.71", "O3 | -0.85 -1.30 2.21 | -0.01 0.00 0.02 | 0.00 0.00 | -1.71 -1.71", "O4 | -1.43 0.01 0.17 | -0.04 0.02 0.07 | 0.00 0.04 | -1.65 -1.68", "O5 | 0.70 -1.25 0.17 | 0.01 -0.04 0.07 | 0.00 0.04 | -1.65 -1.68", "O6 | 0.73 1.23 0.17 | 0.03 0.03 0.07 | 0.00 0.04 | -1.65 -1.68", "O7 | -0.95 1.43 -2.08 | -0.10 0.15 -0.02 | 0.00 0.11 | -1.61 -1.64", "O8 | -0.77 -1.54 -2.08 | -0.08 -0.16 -0.02 | 0.00 0.11 | -1.61 -1.64", "O9 | 1.72 0.11 -2.08 | 0.18 0.01 -0.02 | 0.00 0.11 | -1.61 -1.64"]}, "curves_in_HSE06": {"columns": "x | Q in u½Å | the cell's energy in eV above its own minimum, of Ga_Al–Si_Al(+1) | of Ga_Al–Si_Al(0). Brackets mark a point that the curve leaves out, as one charge's electrons are changing their state there or before it, and a dash one that wasn't obtained.", "points": ["-1.08 | -2.93 | 2.623 | (3.558)", "-0.82 | -2.21 | 1.419 | (2.366)", "-0.55 | -1.49 | 0.617 | (1.568)", "-0.28 | -0.76 | 0.155 | (1.093)", "0.00 | 0.00 | 0.000 | (0.853)", "0.25 | 0.67 | 0.113 | (0.655)", "0.50 | 1.35 | 0.434 | 0.342", "0.75 | 2.02 | 0.941 | 0.090", "1.00 | 2.70 | 1.613 | 0.000", "1.31 | 3.55 | 2.664 | 0.142", "1.65 | 4.45 | 3.995 | 0.591", "2.01 | 5.42 | 5.617 | 1.386", "2.40 | 6.49 | 7.572 | 2.581"]}, "host_crystal": {"primitive_cell_Å": ["-4.7596 0.0000 0.0000", "2.3798 -4.1219 0.0000", "-2.3798 1.3740 4.3321"], "supercell_matrix": [[-2, -3, -1], [0, 2, -1], [3, 0, -1]], "nearest_image_Å": 12.7, "means_over_directions_in_r²SCAN": {"optical_permittivity": 3.1, "static_permittivity": 10.1, "mean_longitudinal_optical_phonon_meV": 108}, "masses_of_one_band_and_valley_in_HSE06": {"electron": {"density_of_states": 0.38, "harmonic_mean": 0.38}, "hole": {"density_of_states": 2.1, "harmonic_mean": 0.9}}}, "notes_on_the_results": {"notes_with_values_in_HSE06_unless_they_name_another_method": ["This Ga_Al–Si_Al(+1) lies 0.03 eV above the lowest that was found at that charge. The level between the two charges' lowest states is at 7.25 eV from the valence band's edge.", "Ga_Al–Si_Al(0) is never the lowest charge (a negative U), by at least 0.28 eV: +1 and -1 are equal at 6.97 eV from the valence band's edge."]}, "run_times": ["HSE06 relaxation and search for lower electronic states in our DFT code, 3 runs (190 atoms): 18 to 24 s each on one H100.", "HSE06 in our DFT code: both charges' relaxations, the points of both curves, and the searches for lower electronic states (190 atoms): 190 s on one H100.", "HSE06 relaxation of the perfect supercell, and band edges in the primitive cell, in our DFT code (190 atoms): 22 s on one H200.", "HSE06 electron–phonon couplings with the band edges in our DFT code (190 atoms): 91 s on one H100.", "DD-r²SCAN in our DFT code: both charges' relaxations, the points of both curves, and the searches for lower electronic states (190 atoms): 190 s on one H100.", "DD-r²SCAN relaxation of the perfect supercell, and band edges in the primitive cell, in our DFT code (190 atoms): 14 s on one H200.", "HISS in our DFT code: both charges' relaxations, the points of both curves, and the searches for lower electronic states (190 atoms): 204 s on one H100.", "HISS relaxation of the perfect supercell, and band edges in the primitive cell, in our DFT code (190 atoms): 28 s on one H200.", "r²SCAN in our DFT code: both charges' relaxations, the points of both curves, and the searches for lower electronic states (190 atoms): 732 s on 32 vCPUs (AMD EPYC 9755).", "r²SCAN relaxation of the perfect supercell, and band edges in the primitive cell, in our DFT code (190 atoms): 12 s on 32 vCPUs (AMD EPYC)."]}